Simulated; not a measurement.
{"formula": "Sn2Te5", "space_group": "C2/m", "property": "effective masses", "method": {"name": "r²SCAN+rVV10 without spin–orbit coupling or phonons, as the bare bands' conductivity masses, averaged over each edge's carriers at 300 K", "program": "The DFT code and BoltzTraP2 26.3.1"}, "notes": ["The layers lie in the bc plane.", "A carrier's mass is the harmonic mean over directions.", "The distance to the next band is the least at one k-point, among the states within 0.1 eV of the edge.", "Spin–orbit coupling on its heavy atoms can change the masses markedly.", "Coordinates of k are in the reciprocal axes of the conventional cell."], "caution": "Some of these results are doubtful; see the notes after them.", "structure": {"cell": {"a": 14.416, "b": 4.288, "c": 9.674, "beta": 124.95}, "sites": [["Sn", "4i", 0.3779, 0, 0.6387], ["Te", "2a", 0, 0, 0], ["Te", "4i", 0.1192, 0, 0.5708], ["Te", "4i", 0.3899, 0, 0.0873]], "relaxed_in": "r²SCAN+rVV10", "starting_structure": "a calculated one from the Alexandria database"}, "values": {"electron_mass_mₑ": 0.16, "electron_masses_by_direction_mₑ": {"at 15° from the normal to the bc plane": 0.082, "along b": 0.26, "at 15° from c": 0.45}, "electron_mass_within_layers_mₑ": 0.3, "electron_density_of_states_mass_mₑ": 0.2, "effective_density_of_conduction_states_at_300_K_per_cm3": 2.3e+18, "conduction_bottom_at": "zone-boundary point k = (1, 0, 0)", "distance_to_the_next_conduction_band_eV": 0.68, "hole_mass_mₑ": 0.11, "hole_masses_by_direction_mₑ": {"at 4° from a": 0.044, "at 4° from the normal to the ab plane": 0.48, "along b": 0.63}, "hole_mass_within_layers_mₑ": 0.17, "hole_density_of_states_mass_mₑ": 0.24, "effective_density_of_valence_states_at_300_K_per_cm3": 2.9e+18, "valence_top_at": "zone-boundary point k = (0, 0, 0.5)", "distance_to_the_next_valence_band_eV": 0.67}, "ground_state": {"method": "r²SCAN+rVV10", "program": "dft", "energy_above_hull_meV_per_atom": 74, "magnetic_order": "none"}, "notes_on_the_results": {"notes": ["The gap of these bands, 0.17 eV, is well under HSE06's with spin–orbit coupling, 0.31, so a light band's mass is probably too light.", "The remaining notes are on the crystal's structure and ground state.", "In r²SCAN+rVV10, a gap as narrow as this crystal's is often half the real one, or less."], "on_the_method": {"known_error": "These bands' gap is far from HSE06's, which our tests don't cover, and a light band's mass can then be off by a factor of two or more."}}, "run_times": {"this_property": ["r²SCAN+rVV10 single point with band energies, 6 runs (7 atoms, 108 k-points): from 8 s (bands at 60 k-points) to 20 s (bands at 295 k-points) on 16 vCPUs (AMD EPYC), summing to 83 s.", "BoltzTraP2, band interpolation and Boltzmann transport (7 atoms, 2 bands, 645 irreducible k-points): 35 s on 4 vCPUs (AMD EPYC).", "Together these used 24 vCPU-minutes."]}}